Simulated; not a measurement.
{"formula": "Tb2HfS5", "space_group": "Pnma", "property": "orbital make-up of the electronic states", "method": {"name": "r²SCAN, with Löwdin's projections of the states", "program": "our DFT code", "known_error": "In our tests on 61 crystals, our DFT code and VASP agreed within 0.05 eV on a centre and 1 point on a share nine times in ten, but another choice of orbitals often changes a share by 10 to 60% of itself, and typically moves a centre by 0.1 eV, or by 0.3 for an early metal's d and 0.7 for a metal's p."}, "notes": ["Our DFT code projects the states on free atoms' orbitals, made orthogonal by Löwdin's method, and our own script averages over energy, so counts and shares are approximate.", "A shell's centre is the mean energy of the middle 80% of its filled states, over all its element's atoms, and its marks are the means around their 10% and 90% points. Its count includes its share of the bonds, so a formally empty shell has one too.", "Energies are from the valence-band top, and states are counted down to −17 eV. A shell may have gaps between its marks, so its centre is a mean and needn't be a level. Weight in a distant band can pull a mark far out, and the centre too.", "The shares of the highest filled and the lowest empty state are means over any states that are degenerate with them. Those within 0.3 eV can differ, since a flatter band nearby can outweigh that state.", "The rest of the states lies in shells that aren't named, such as most elements' outer s, or in no orbital, as between the atoms. Most metals' empty p shells aren't projected on, so their neighbours' counts and shares take in part of that weight.", "The d shell of Tb is wide enough to take in part of the neighbours' states, so its weight in the filled states can be too high.", "These states are calculated without spin–orbit coupling, which would split Hf 5d.", "The remaining notes are on the crystal's structure and ground state.", "Tb is calculated as trivalent, with its 4f electrons held in the core, so their moment and levels are left out. Its PAW file is pslibrary's, regenerated with an added f projector that was set by agreement with VASP.", "The gap in r²SCAN is typically 20 to 30% too narrow, by our tests.", "The ground state's values with spin–orbit coupling are our DFT code's without it, plus the changes that VASP finds in r²SCAN, since our DFT code can't add it with our PAW files that hold 4f electrons in the core."], "values": {"filled_shells": {"Tb 5d": {"electrons_per_atom": 1.8, "centre_eV": null, "lower_mark_eV": null, "upper_mark_eV": -1.2}, "Hf 5d": {"electrons_per_atom": 2.6, "centre_eV": null, "lower_mark_eV": null, "upper_mark_eV": -1.2}, "S 3p": {"electrons_per_atom": 4.7, "centre_eV": -2.59, "lower_mark_eV": -4.6, "upper_mark_eV": -0.8}}, "shares_within_0.3_eV_of_the_valence_band_top_percent": {"S 3p": 91, "Hf 5d": 3, "Tb 5d": 3, "the rest": 3}, "shares_within_0.3_eV_of_the_conduction_band_bottom_percent": {"Tb 5d": 65, "Hf 5d": 13, "S 3p": 10, "the rest": 11}, "shares_of_the_highest_filled_state_percent": {"S 3p": 95, "Tb 5d": 2, "Hf 5d": 1, "the rest": 2}, "shares_of_the_lowest_empty_state_percent": {"Tb 5d": 71, "S 3p": 10, "Hf 5d": 8, "the rest": 11}}, "structure": {"cell": {"a": 11.539, "b": 7.754, "c": 7.263}, "sites": [["Tb", "8d", 0.1783, 0.0024, 0.0235], ["Hf", "4c", 0.4944, 0.25, 0.0748], ["S", "4c", 0.207, 0.25, 0.312], ["S", "4c", 0.3186, 0.25, 0.8339], ["S", "4c", 0.4963, 0.25, 0.4466], ["S", "8d", 0.0925, 0.0357, 0.6609]], "relaxed_in": "r²SCAN", "starting_structure": "a calculated one from the Materials Project"}, "ground_state": {"method": "r²SCAN", "program": "our DFT code", "energy_above_hull_meV_per_atom": 0, "magnetic_order_without_4f_moments": "none"}, "notes_on_the_results": {"notes": ["Part of Tb 5d lies far down, among the s bands, which pull its lower mark down to −12.2 eV, and can pull its centre too, which comes out at −3.94 eV, so neither is given as a value.", "Part of Hf 5d lies far down, among the s bands, which pull its lower mark down to −11.6 eV, and can pull its centre too, which comes out at −3.83 eV, so neither is given as a value."]}, "run_times": {"this_property": ["Our DFT code, r²SCAN single point with density of states (32 atoms, 48 k-points, 280-point k-mesh for the density of states): 83 s on 16 vCPUs (AMD EPYC)."]}}